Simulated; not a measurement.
{"formula": "K4(H2P2O7)2·H2O", "space_group": "C2/c", "property": "point defect", "of": {"defect": "Na on K's site", "site": ["K", "8f", 0.2232, 0.4079, 0.3711]}, "method": {"name": "r²SCAN supercell at one k-point, searched from several starting structures in PBEsol, corrected for its size, and set against HSE06's band edges", "program": "VASP 6.6.1, with our DFT code for the band edges and the permittivity, and pydefect 0.10.1 for the correction"}, "notes": ["H₂ and O₂ are taken as no richer than at 1000 K and 1 bar, and all else is at 0 K.", "An electron that might trap itself beside it wasn't sought. Only the nearest neighbours are listed, so longer bonds may be left out. HSE06 often makes so wide a gap too narrow, by a few tenths of an eV or, in the widest, by over 2 eV, so levels may lie further from one edge or both than is given, and one just inside the true gap may be missed. The edges' error also passes into the formation energies of charged states, and of those with a shallow or localised carrier.", "The remaining notes are on the crystal's structure and ground state.", "The gap in r²SCAN is typically 20 to 30% too narrow, by our tests."], "caution": "Some of these results are doubtful; see the notes after them.", "structure": {"cell": {"a": 18.031, "b": 6.925, "c": 14.262, "beta": 121.07}, "sites": [["K", "8f", 0.0164, 0.2233, 0.3961], ["K", "8f", 0.2232, 0.4079, 0.3711], ["H", "8f", 0.0494, 0.4122, 0.7868], ["H", "8f", 0.0911, 0.2983, 0.65], ["H", "8f", 0.1461, 0.2398, 0.9665], ["P", "8f", 0.1409, 0.0937, 0.7846], ["P", "8f", 0.1697, 0.4456, 0.0939], ["O", "4e", 0, 0.5009, 0.25], ["O", "8f", 0.0828, 0.1565, 0.6608], ["O", "8f", 0.1112, 0.4856, 0.1377], ["O", "8f", 0.1142, 0.1009, 0.3003], ["O", "8f", 0.148, 0.2394, 0.0389], ["O", "8f", 0.1444, 0.2548, 0.8581], ["O", "8f", 0.1751, 0.4044, 0.5224], ["O", "8f", 0.2354, 0.0826, 0.7962]], "relaxed_in": "r²SCAN", "starting_structure": "a calculated one from the Materials Project"}, "values": {"host_band_gap_eV": 7.12, "stable_charges": [0], "transition_levels": [], "formation_energy_with_fermi_level_at_valence_band_top_eV": {"0": 0.1}, "formation_energy_with_fermi_level_in_mid_gap_eV": 0.1, "growth_for_these_energies": {"favours_the_defect": "most", "chemical_potentials_from_elements_at_0_K_eV": {"Na": -3.57, "K": -3.77}, "in_equilibrium_with": ["the phases into which the crystal would decompose, in its place", "solid KPO₃ from the Materials Project", "solid KH₂PO₄ from the Materials Project", "solid K₃NaH₄P₄O₁₄ from the Materials Project"]}}, "ground_state": {"method": "r²SCAN", "program": "our DFT code", "energy_above_hull_meV_per_atom": 14, "magnetic_order": "none"}, "notes_on_the_results": {"notes": ["Charges from +2 to −2 were calculated, in a supercell of 116 atoms whose images lie 9.7 Å apart. There, at one mean-value k-point, away from Γ, VASP relaxed 16 defect structures with PBEsol, and then, with r²SCAN, the best at each charge that the defect held. A relaxation stops, often at its first step in the second functional, once it is predicted to gain under 4 meV more in the first or 8 meV in the second, and that gain is counted. One that runs out of steps may have up to 50 meV left. The size correction (after Kumagai and Oba) uses a static permittivity of 5.0 to 5.6 by axis. Of two sites it is on the one that is lowest at a charge of 0, by 0.01 eV in PBEsol. Its other charges were started only there, and on another site its levels may differ.", "Aligned by the mean electrostatic potential, HSE06's valence-band top lies 0.83 eV below r²SCAN's, and its conduction-band bottom 0.28 eV above r²SCAN's, whose gap is 6.01 eV with the supercell's settings. Unless it is said below, a deep level stays put while those edges move, so its depth changes by that edge's shift.", "At a charge of 0, it has 5 O at 2.33 to 2.87 Å and 1 H at 2.72 Å, where K had 7 O at 2.69 to 3.04 Å and 2 H at 2.99 to 3.25 Å (of which 1 H is now 3.59 Å away and 2 O are now 3.11 to 3.51 Å away), and lies 0.5 Å off the site. At a charge of +1 the defect has the localised hole. 67% of its orbital is on one O, with 24% on another O nearby. The first O's bond to P, of 1.48 Å, lengthens by 0.07 Å, and its 3 bonds to K, of 2.71 to 2.85 Å, lengthen by between 0.06 and 0.50 Å. The O moves 0.26 Å relative to those neighbours. Another bond of 1.52 Å, between one H and one O, shortens by 0.50 Å. Farther out, one H at 3.39 Å moves most, by 0.65 Å.", "These energies put the crystal 14 meV per atom above its competing phases of other formulas, which is within the functional's error, so it is taken as level with them, which narrows the chemical potentials' range or fixes them.", "The following capture's numbers are only for information, and aren't settled, since the energy of one of its two charges isn't. At a charge of +1 the defect can capture an electron from the conduction-band bottom, which frees 5.44 eV. The atoms then move, by 4.8 amu^½ Å in mass-weighted distance, and give 1.91 eV to phonons, so the emission peaks at 3.53 eV. Of that relaxation, 0.43 eV is the correction for the cell's size, mostly for the ions' polarisation beyond it. The motion and its forces are only those within the cell. By the forces that set off that motion, the phonons' mean energy is 103 meV, and so the Huang–Rhys factor is 18. That makes the band 1.05 eV wide at half its height in the cold, and 1.07 eV at 300 K. The two states' parabolas cross 1.6 eV up, which is the classical barrier to capture without light. Any error in HSE06's gap passes into these energies.", "A hole traps itself beside it by 1.67 eV, and in the perfect crystal by 1.63 eV, so the defect hardly binds it, and the energy and levels at a charge of +1 aren't counted.", "These numbers aren't settled, and are only for information. With the Fermi level at the valence-band top, the formation energy came out at −1.57 eV at a charge of +1. A localised carrier's energy is from an orbital of the distorted cell without it, and moves with its band edge from r²SCAN to HSE06. Counted from the valence-band top, the runs put the level (+1/0) at 1.67 eV."], "on_the_method": {"known_error": "This sort of defect wasn't checked systematically, but donors' levels deeper than 0.1 eV were 0.4 eV from measured ones on average, and anion vacancies' 0.6 eV; formation energies were 0.5 eV off for Schottky and Frenkel pairs, nearly all in halides, and a like calculation of neutral oxygen vacancies was 0.8 eV off."}}, "run_times": {"this_property": ["Our DFT code, r²SCAN single point (58 atoms, 24 k-points): 20 s on 16 vCPUs (Intel Xeon).", "Our DFT code, HSE06 single point with band energies (58 atoms, 12 k-points, bands at 1 k-point): 8.8 min on 32 vCPUs (Intel Xeon).", "Our DFT code, r²SCAN single point with band energies (58 atoms, 30 k-points, bands at 4 k-points): 28 s on 16 vCPUs (Intel Xeon).", "Our DFT code, r²SCAN DFPT Γ-point phonons, permittivity and Born charges with their ground state (58 atoms, 24 k-points, further k-points of its own for the field's response): 7.4 min on 16 vCPUs (Intel Xeon).", "pydefect, finite-size charge corrections, 20 runs: 2 to 5 s each on 4 vCPUs, summing to 59 s.", "Its runs, timed or not, include those on the perfect crystal, and any on an element, but not those behind its hull of competing phases."]}}